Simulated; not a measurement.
{"formula": "C10H12N2O", "space_group": "P-1", "property": "orbital make-up of the electronic states", "method": {"name": "r²SCAN+rVV10, with Löwdin's projections of the states", "program": "our DFT code", "known_error": "In our tests on 61 crystals, our DFT code and VASP agreed within 0.05 eV on a centre and 1 point on a share nine times in ten, but another choice of orbitals often changes a share by 10 to 60% of itself, and typically moves a centre by 0.1 eV, or by 0.3 for an early metal's d and 0.7 for a metal's p."}, "notes": ["Our DFT code projects the states on free atoms' orbitals, made orthogonal by Löwdin's method, and our own script averages over energy, so counts and shares are approximate.", "A shell's centre is the mean energy of the middle 80% of its filled states, over all its element's atoms, and its marks are the means around their 10% and 90% points. Its count includes its share of the bonds, so a formally empty shell has one too.", "Energies are from the valence-band top, and states are counted down to −12 eV. A shell may have gaps between its marks, so its centre is a mean and needn't be a level. Weight in a distant band can pull a mark far out, and the centre too.", "The shares of the highest filled and the lowest empty state are means over any states that are degenerate with them. Those within 0.3 eV can differ, since a flatter band nearby can outweigh that state.", "The rest of the states lies in shells that aren't named, such as most elements' outer s, or in no orbital, as between the atoms.", "The remaining notes are on the crystal's structure and ground state.", "In a crystal of molecules, the gap in r²SCAN+rVV10 was typically 35 to 45% narrower than by G₀W₀ in our tests."], "caution": "Some of these results are doubtful; see the notes after them.", "structure": {"cell": {"a": 5.235, "b": 8.08, "c": 10.916, "alpha": 106.7, "beta": 95.05, "gamma": 89.82}, "sites": [["C", "2i", 0.0504, 0.1249, 0.2097], ["C", "2i", 0.0628, 0.198, 0.3424], ["C", "2i", 0.1201, 0.8481, 0.5875], ["C", "2i", 0.1407, 0.9955, 0.8527], ["C", "2i", 0.2257, 0.5406, 0.8644], ["C", "2i", 0.3141, 0.967, 0.6504], ["C", "2i", 0.3256, 0.0434, 0.7834], ["C", "2i", 0.368, 0.4401, 0.6421], ["C", "2i", 0.4228, 0.5598, 0.7772], ["C", "2i", 0.4705, 0.8311, 0.1548], ["H", "2i", 0.1112, 0.7915, 0.4842], ["H", "2i", 0.192, 0.1627, 0.1555], ["H", "2i", 0.1317, 0.6178, 0.0516], ["H", "2i", 0.1517, 0.0536, 0.9555], ["H", "2i", 0.2148, 0.2908, 0.3903], ["H", "2i", 0.1949, 0.478, 0.5946], ["H", "2i", 0.3281, 0.8057, 0.2152], ["H", "2i", 0.338, 0.3069, 0.6428], ["H", "2i", 0.388, 0.4628, 0.18], ["H", "2i", 0.4602, 0.0019, 0.5971], ["H", "2i", 0.4285, 0.6953, 0.7774], ["H", "2i", 0.4718, 0.5556, 0.4145], ["O", "2i", 0.0407, 0.4379, 0.8281], ["N", "2i", 0.2556, 0.6396, 0.9886], ["N", "2i", 0.457, 0.7524, 0.0338]], "relaxed_in": "r²SCAN+rVV10", "starting_structure": "a measured one from the Crystallography Open Database"}, "values": {"filled_shells": {"C 2p": {"electrons_per_atom": 2.9, "centre_eV": -4.88, "lower_mark_eV": -9.3, "upper_mark_eV": -1.4}, "H 1s": {"electrons_per_atom": 0.7, "centre_eV": -5.73, "lower_mark_eV": -10.5, "upper_mark_eV": -2.9}, "O 2p": {"electrons_per_atom": 4.7, "centre_eV": -3.33, "lower_mark_eV": -6.9, "upper_mark_eV": -0.7}, "N 2p": {"electrons_per_atom": 3.5, "centre_eV": -5.24, "lower_mark_eV": -10.5, "upper_mark_eV": -0.6}}, "shares_within_0.3_eV_of_the_valence_band_top_percent": {"C 2p": 50, "N 2p": 36, "O 2p": 12, "the rest": 1}, "shares_within_0.3_eV_of_the_conduction_band_bottom_percent": {"C 2p": 68, "N 2p": 23, "O 2p": 5, "H 1s": 1, "the rest": 4}, "shares_of_the_highest_filled_state_percent": {"C 2p": 58, "N 2p": 33, "O 2p": 7, "the rest": 1}, "shares_of_the_lowest_empty_state_percent": {"C 2p": 69, "N 2p": 22, "O 2p": 3, "H 1s": 1, "the rest": 4}}, "ground_state": {"method": "r²SCAN+rVV10", "program": "our DFT code", "energy_above_hull_meV_per_atom": 183, "magnetic_order": "none"}, "notes_on_the_results": {"notes": ["What a shell has below the lowest energy that is counted, as in the 2s bands of N, O and F, is left out, so its count can be short. That limit may run through a band here, so the marks and centres of H 1s and N 2p may depend on it.", "The remaining notes are on the crystal's structure and ground state.", "Its volume ends 11% smaller and its cell's b ends 9% shorter than in the measured structure from which it began. The calculation leaves out thermal and zero-point expansion."]}, "run_times": {"this_property": ["Our DFT code, r²SCAN+rVV10 single point with density of states (50 atoms, 60 k-points, 462-point k-mesh for the density of states): 3.1 min on 16 vCPUs (Intel Xeon)."]}}